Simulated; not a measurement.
{"formula": "V3Ge", "space_group": "Pm-3n", "property": "pair of antisites", "of": {"defect": "Ge and V on each other's sites", "charge": 0}, "method": {"name": "r²SCAN supercell, relaxed in a fixed cell", "program": "dft", "known_error": "It wasn't checked against measurement; in seven tests a larger cell changed it by up to 0.34 eV, and may change it by more where the two atoms aren't neighbours or leave their sites."}, "notes": ["Two nearby atoms of unlike elements, from among Ge and V, were exchanged in a ferromagnetic supercell of 64 atoms that repeats every 9.5 Å, and all atoms were relaxed in the fixed cell."], "caution": "Some of these results are doubtful; see the notes after them.", "values": {"energy_to_exchange_two_nearby_atoms_eV": 1.31}, "structure": {"cell": {"a": 4.735}, "sites": [["V", "6c", 0.25, 0, 0.5], ["Ge", "2a", 0, 0, 0]], "relaxed_in": "r²SCAN", "starting_structure": "a measured one from the Crystallography Open Database"}, "ground_state": {"method": "r²SCAN", "program": "dft", "energy_above_hull_meV_per_atom": 0, "magnetic_order": "ferromagnetic", "kind_of_order_is_decided_in_this_method": false}, "notes_on_the_results": {"notes": ["The pair is Ge–V (2.65 Å), whose exchange takes 1.31 eV.", "The mean distance to the atoms that were nearest to each site goes from 2.65 to 2.63 Å with V on Ge's site (11 V and 1 Ge, which end at 2.56 to 2.73 Å) and from 2.55 to 2.65 Å with Ge on V's site (3 V and 3 Ge, which end at 2.44 to 2.88 Å).", "It changes the crystal's net moment by −2.29 μB. The supercell loses most of its net moment, so a lone defect's effect on the moment may be very different.", "A learned potential (PET-OMat) gave DFT its first guess, and found no other low minimum by pushing the atoms around this pair, leaving aside any in which it goes back.", "The remaining notes are on the crystal's structure and ground state.", "The magnetic order is undecided, since the lowest states are too close to rank with confidence. DFT often gives a metal weak moments that the real one lacks, so this one's may not be real."]}, "run_times": {"this_property": ["The learned potential PET-OMat, relaxations of a supercell with an antisite pair (64 atoms, 1 defect position): 20 s on 16 vCPUs (Intel Xeon).", "r²SCAN relaxation in a fixed cell, 4 runs (64 atoms, 3×3×3 k-mesh, spin-polarised): from 20 min (5 steps) to 73 min (4 steps) on 16 vCPUs, summing to 3.2 h.", "r²SCAN single point, 5 runs (64 atoms): from 15 min (3×3×3 k-mesh, spin-polarised) to 43 min (256 k-points) on 16 vCPUs, summing to 2.2 h.", "r²SCAN single point, 4 runs (8 atoms, spin-polarised): from 14 s (6×6×6 k-mesh) to 56 s (2,048 k-points) on 4 vCPUs (AMD EPYC), summing to 2.2 min.", "Together these used 86 vCPU-hours.", "Its runs, timed or not, include those on the perfect crystal."]}}